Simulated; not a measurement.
{"formula": "La6FeAu2", "space_group": "P2_1/c", "property": "magnetic ground state among collinear orders", "method": {"name": "r²SCAN", "program": "dft", "known_error": "On metals of V to Ni other than oxides and halides in our tests, it told rightly whether a magnet has a net moment or is an antiferromagnet in 82 of 96, made strong magnets' net moments 14% too large on average, and gave moments to 13 of 22 that have no magnetic order. Its competing phases and elements may have used any of our builds. Put on one zero, their energies agreed within 0.13 meV per atom in nine of ten, but about one magnetic run in fifty ended in another state."}, "notes": ["The values leave out spin–orbit coupling.", "r²SCAN puts the magnetic metals Cr, Fe and Co too low in energy beside many of their compounds, so one that has been made can seem unstable, most of all where that element is among its competing phases."], "values": {"magnetic_order": "none", "kind_of_order_is_decided_in_this_method": true, "net_moment_μB_per_formula_unit": 0.0}, "structure": {"cell": {"a": 7.111, "b": 7.515, "c": 12.356, "beta": 121.66}, "sites": [["La", "4e", 0.1239, 0.028, 0.2491], ["La", "4e", 0.2489, 0.6977, 0.0649], ["La", "4e", 0.3459, 0.1884, 0.0531], ["Fe", "2a", 0, 0, 0], ["Au", "4e", 0.3092, 0.0911, 0.7661]], "relaxed_in": "r²SCAN", "starting_structure": "a calculated one from the Alexandria database"}, "ground_state": {"method": "r²SCAN", "program": "dft", "energy_above_hull_meV_per_atom": 100}, "notes_on_the_results": {"notes": ["No lower state came from starting with parallel or opposed spins."]}}